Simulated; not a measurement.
{"formula": "Sr2CaAl2As4", "space_group": "C2/m", "property": "electronic permittivity and Born charges", "method": {"name": "HSE06 perturbation theory, with the ions held, on the structure from r²SCAN+rVV10", "program": "dft", "known_error": "In our tests of HSE06 on 19 crystals without moments, the electronic permittivity was typically 2% from the measured one, and at worst 35% too low."}, "notes": ["The structure's stability wasn't tested in HSE06."], "caution": "Some of these results are doubtful; see the notes after them.", "structure": {"cell": {"a": 15.612, "b": 4.059, "c": 7.527, "beta": 109.82}, "sites": [["Sr", "4i", 0.1222, 0, 0.5422], ["Ca", "2a", 0, 0, 0], ["Al", "4i", 0.3291, 0, 0.0195], ["As", "4i", 0.2133, 0, 0.1954], ["As", "4i", 0.4751, 0, 0.2601]], "relaxed_in": "r²SCAN+rVV10", "starting_structure": "a calculated one from the Alexandria database"}, "values": {"electronic_permittivity": null, "refractive_index": null, "principal_refractive_indices": null, "birefringence": null, "reflectance_below_the_gap": null, "electronic_polarisability_Å3_per_formula_unit": null, "electronic_permittivity_tensor": null, "born_charges_e": null}, "ground_state": {"method": "r²SCAN+rVV10", "program": "dft", "energy_above_hull_meV_per_atom": 42, "magnetic_order": "none"}, "notes_on_the_results": {"notes": ["Those differ slightly, which adds to the error of any difference between the runs, and can by itself fail a check.", "The numbers that follow are only as calculated, and are too unsure to count as results. The response to a field didn't converge with the k-points of our usual mesh, and no finer one was run.", "Electronic permittivity ε∞, with the ions held: 8.26 along b, and from 7.80 to 8.82 in the plane of a and c, with a mean of 8.29. Well below the gap and above the vibrations, the mean gives a refractive index of 2.880, and the birefringence is 0.177.", "Born charges in e, as means over directions: Sr +2.71 (principal values +2.25, +2.53 and +3.35), Ca +2.06 (principal values +1.05, +2.19 and +2.96), Al +2.02 (principal values +0.93, +2.45 and +2.67), As1 −2.86 (principal values −3.21, −2.95 and −2.42), As2 −2.90 (principal values −3.49, −2.87 and −2.34).", "Where the gap without exact exchange is narrow or closed, as it is here, HSE06's electronic permittivity can be far off.", "The remaining notes are on the crystal's structure and ground state.", "At its size, the gap in r²SCAN+rVV10 is typically 20 to 40% too narrow, by our tests, and can be under half the real one."]}, "run_times": {"this_property": ["HSE06 single point (9 atoms, 36 k-points): 11 s on 16 vCPUs (AMD EPYC).", "HSE06 DFPT permittivity and Born charges with their ground state (9 atoms, 36 k-points): 17 min on 16 vCPUs (Intel Xeon).", "r²SCAN DFPT permittivity and Born charges with their ground state (9 atoms, 36 k-points): 48 s on 16 vCPUs (Intel Xeon).", "r²SCAN DFPT permittivity and Born charges with their ground state (9 atoms, 200 k-points, further k-points of its own for the field's response): 2.9 min on 16 vCPUs (Intel Xeon).", "Together these used 5.7 vCPU-hours."]}}